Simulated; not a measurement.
{"material": "amorphous Ge₂₃In₁₂Se₆₅", "family": "selector and phase-change alloys", "design": {"base": "Se", "second": "Ge", "second_percent": 23, "third": "In", "third_percent": 12, "fourth": null, "fourth_percent": 0}, "nominal_atomic_percent": {"Ge": 23.0, "In": 12.0, "Se": 65.0}, "method": "One cell of this glass, which learned potentials quenched from the melt and DFT then relaxed. One cell's values scatter about the glass's. The melts were cooled under a load, which was chosen to bring six trial glasses near their measured densities. So fast a quench leaves more disorder than a real glass has, and the composition may really crystallise or unmix. VASP then calculated the cells in r²SCAN+rVV10 at one k-point, without spin. A cell counts as relaxed if no force is over 0.15 eV/Å. A learned potential proposes how the ions follow a strain or a field, and directions in which it slides are pinned. That can leave one cell's modulus a fifth too high. The moduli are Voigt's averages, an upper bound. Neighbours are counted within 0.4 Å of the sum of their covalent radii but not across four-membered rings, and their means are over the atoms. The mean bond length averages each kind of bond's median. The formation energy is from the elements' crystals and molecules, whose runs had their own cutoff and k-meshes, with no correction. The electrons' responses are plain r²SCAN's. The spectrum is of independent electrons on a finer mesh, with the empty bands raised by HSE06's shift. Tauc's line is fitted where α is 100,000 to 400,000 per cm. The index is at 1550 nm, from that spectrum alone. The index leaves out the defects' absorption, below the Tauc gap or under 0.25 eV in r²SCAN. A nearly gapless cell's index can be a fifth from the others'.", "check_against_measurements": {"summary": "Against measurements on chalcogenide films and glasses, this method's mean error, and its root-mean-square error in a change, were: density 3% low and 4% (32 cases, and 1 with no value); Young's modulus 14% low and 20% (32 cases); index 7% high and 11% (18 cases); dielectric constant κ 4% high and 24% (8 cases, and 2 with no value); Tauc gap 22% low and 29% (27 cases). Over amorphous materials of all sorts, they were 1% high and 2% for 50 bond lengths, and 1% high and 13% for 53 coordination numbers. Between like materials the Tauc gap did no better than predicting no change. There were too few cases to judge dielectric constant κ. No formation energy or thermal conductivity was compared.", "properties": {"density": {"bar": "met", "least_change_taken_as_resolved": "10%"}, "Young's modulus": {"bar": "missed, with an error in a change of 20%, against a bar of 13% and 44% for predicting no change", "least_change_taken_as_resolved": "22%"}, "refractive index": {"bar": "missed, with an error in a change of 11%, against a bar of 3.5% and 22% for predicting no change", "least_change_taken_as_resolved": "13%"}, "mean bond length": {"bar": "missed, with an error in a change of 2.7% among films, against a bar of 2% and 22% for predicting no change", "least_change_taken_as_resolved": "4%"}, "mean coordination number": {"bar": "missed, with an error in a change of 13% (15% among films), against a bar of 10% and 69% for predicting no change", "least_change_taken_as_resolved": "17%"}}, "failed": {"Tauc gap, between like materials": "an error in a change of 29%, against a bar of 9% and 24% for predicting no change"}}, "atoms_in_the_cell": {"Ge": 23, "In": 12, "Se": 65}, "density_g_per_cm3": 4.557, "youngs_modulus_gpa": 18.957, "mean_coordination": 2.88, "mean_bond_length_angstrom": 2.471, "formation_energy_ev_per_atom": -0.294, "bulk_modulus_gpa": 17.537, "shear_modulus_gpa": 7.181, "failures": [], "structure_from_the_learned_potential": {"cubic_cell_side_angstrom": 14.259, "positions_angstrom": {"Ge": [[2.944, 14.104, 8.616], [9.679, 10.173, 10.602], [13.716, 4.145, 0.92], [13.471, 1.488, 8.265], [13.141, 1.149, 4.936], [13.713, 8.238, 6.661], [7.625, 4.982, 2.784], [0.944, 1.867, 2.266], [8.312, 12.189, 1.036], [8.627, 8.089, 8.001], [7.593, 2.066, 11.358], [8.195, 6.557, 5.4], [6.002, 6.56, 14.192], [14.005, 9.83, 3.613], [1.986, 12.324, 11.944], [4.176, 5.778, 10.924], [3.661, 14.113, 0.291], [10.593, 9.59, 14.191], [11.393, 3.437, 10.761], [2.692, 2.344, 6.062], [1.627, 11.106, 8.985], [12.246, 7.366, 1.455], [7.738, 12.078, 4.132]], "In": [[2.233, 7.46, 8.698], [9.446, 13.231, 12.272], [5.606, 2.392, 4.648], [6.549, 1.066, 8.379], [3.06, 4.091, 14.142], [12.393, 5.468, 8.595], [0.2, 10.403, 0.102], [3.024, 9.357, 5.762], [3.59, 10.626, 2.292], [3.842, 9.254, 12.922], [0.63, 4.229, 11.348], [9.793, 0.511, 5.368]], "Se": [[12.792, 10.135, 5.589], [12.677, 8.43, 13.581], [8.138, 5.828, 0.632], [1.525, 13.214, 14.168], [0.671, 4.128, 2.974], [7.221, 12.359, 13.271], [13.236, 2.244, 11.546], [1.764, 11.03, 4.212], [0.685, 5.102, 8.944], [1.489, 12.914, 7.209], [9.627, 2.992, 12.481], [8.587, 0.343, 10.097], [4.883, 12.79, 1.78], [11.174, 11.907, 10.879], [10.631, 11.984, 0.378], [11.295, 2.973, 8.396], [10.327, 8.565, 2.074], [7.758, 2.034, 6.274], [6.187, 6.315, 4.134], [9.375, 12.251, 5.78], [5.13, 13.217, 8.608], [4.262, 5.798, 1.31], [12.051, 6.606, 6.371], [0.139, 10.918, 11.857], [3.842, 4.245, 5.303], [8.1, 13.948, 2.664], [5.589, 11.708, 5.198], [14.066, 7.486, 2.981], [10.669, 8.78, 8.97], [9.627, 5.25, 4.059], [3.624, 9.796, 8.195], [3.04, 2.2, 8.393], [7.641, 10.966, 9.657], [9.072, 8.884, 12.56], [2.278, 9.001, 0.774], [1.868, 0.091, 10.768], [11.339, 5.757, 10.94], [5.194, 9.552, 4.209], [0.167, 2.816, 6.149], [8.296, 5.776, 7.638], [4.345, 5.86, 8.619], [8.661, 8.846, 5.742], [12.254, 14.102, 6.694], [2.563, 7.43, 11.54], [3.249, 3.604, 11.591], [4.124, 11.442, 11.67], [1.526, 7.214, 5.901], [13.808, 1.851, 0.373], [6.833, 8.779, 9.375], [11.277, 1.96, 3.788], [7.781, 10.372, 2.464], [3.785, 0.537, 4.991], [14.214, 8.989, 8.853], [3.276, 1.955, 1.563], [11.585, 5.102, 1.065], [6.438, 3.276, 9.763], [0.733, 5.498, 13.695], [5.974, 8.901, 0.029], [13.125, 11.308, 2.085], [6.461, 1.843, 13.457], [0.507, 0.014, 3.641], [6.908, 2.783, 2.461], [10.349, 1.095, 13.613], [4.588, 0.679, 12.517], [6.287, 5.827, 11.951]]}}, "structure_relaxed_by_dft": {"cubic_cell_side_angstrom": 14.392, "positions_angstrom": {"Ge": [[2.887, 14.221, 8.893], [9.799, 10.218, 10.677], [13.437, 3.916, 0.649], [13.594, 1.6, 8.266], [13.22, 1.273, 4.932], [13.928, 8.489, 6.751], [7.611, 4.974, 2.815], [0.825, 1.9, 2.165], [8.586, 12.198, 1.072], [8.737, 8.135, 8.031], [7.724, 1.856, 11.356], [8.275, 6.547, 5.426], [5.968, 6.584, 14.347], [14.25, 10.162, 3.743], [2.11, 12.502, 12.31], [4.153, 5.87, 11.099], [3.785, 0.043, 0.429], [10.798, 9.523, 14.254], [11.528, 3.512, 10.756], [2.663, 2.339, 6.192], [1.721, 11.078, 9.284], [12.528, 7.079, 1.401], [7.889, 12.142, 4.182]], "In": [[2.339, 7.571, 8.712], [9.574, 13.239, 12.388], [5.579, 2.375, 4.721], [6.602, 0.918, 8.421], [2.868, 4.212, 14.316], [12.515, 5.631, 8.569], [0.089, 10.318, 0.241], [3.079, 9.657, 5.778], [3.522, 11.125, 2.362], [3.912, 9.387, 13.129], [0.56, 4.366, 11.403], [9.868, 0.503, 5.274]], "Se": [[13.109, 10.479, 5.805], [12.861, 8.473, 13.597], [8.105, 5.892, 0.7], [1.733, 13.328, 0.163], [0.156, 4.075, 2.808], [7.371, 12.346, 13.491], [13.367, 2.272, 11.491], [1.86, 11.501, 4.401], [0.682, 5.245, 8.984], [1.278, 12.98, 7.687], [9.702, 2.974, 12.398], [8.643, 0.094, 10.078], [5.073, 13.165, 1.904], [11.305, 11.961, 10.917], [10.842, 12.006, 0.259], [11.432, 3.106, 8.368], [10.542, 8.457, 1.917], [7.772, 1.949, 6.296], [6.214, 6.265, 4.259], [9.408, 12.421, 5.929], [5.042, 13.279, 8.665], [4.166, 5.926, 1.311], [12.254, 6.867, 6.362], [0.196, 11.189, 12.171], [3.841, 4.228, 5.452], [8.312, 14.003, 2.699], [5.771, 11.734, 5.281], [14.376, 7.956, 3.08], [10.773, 8.922, 8.937], [9.669, 5.267, 4.014], [3.734, 9.926, 8.252], [2.882, 2.176, 8.551], [7.684, 10.96, 9.826], [9.25, 8.873, 12.597], [2.403, 9.265, 0.899], [1.999, 0.162, 11.133], [11.478, 5.836, 10.954], [5.188, 9.749, 4.087], [0.143, 2.926, 6.154], [8.486, 5.798, 7.683], [4.375, 5.856, 8.795], [8.682, 8.857, 5.759], [12.362, 14.329, 6.674], [2.599, 7.59, 11.664], [3.164, 3.716, 11.751], [4.215, 11.592, 11.857], [1.623, 7.459, 6.016], [14.076, 1.673, 0.123], [6.968, 8.747, 9.483], [11.347, 2.046, 3.768], [8.02, 10.427, 2.55], [3.728, 0.525, 5.131], [0.024, 9.115, 9.019], [3.214, 2.142, 1.677], [11.301, 4.635, 0.443], [6.372, 3.062, 9.913], [0.518, 5.456, 13.838], [6.116, 8.914, 14.358], [13.323, 11.583, 2.163], [6.82, 1.622, 13.555], [0.473, 0.128, 3.671], [6.852, 2.785, 2.495], [10.481, 1.084, 13.546], [4.692, 0.829, 12.768], [6.254, 5.759, 12.133]]}}, "run_times": ["melt and quench on a learned NEP in LAMMPS, and an anneal on PET-MAD-S 1.6, 6 runs (100 atoms): 1,106 to 1,222 s each on 4 vCPUs (AMD EPYC).", "r²SCAN+rVV10 relaxation in VASP, 6 runs (100 atoms): 276 to 897 s each on 16 vCPUs (AMD EPYC, Intel Xeon).", "r²SCAN response to a field in VASP, 4 runs (100 atoms): 1,607 to 2,777 s each on 16 vCPUs (AMD EPYC).", "r²SCAN+rVV10 force constants in VASP, 4 runs (100 atoms): 395 to 679 s each on 16 vCPUs (AMD EPYC, Intel Xeon).", "r²SCAN+rVV10 elastic constants in VASP, 6 runs (100 atoms): 699 to 1,948 s each on 16 vCPUs (AMD EPYC, Intel Xeon).", "HSE06 levels in VASP, 4 runs (100 atoms): 186 to 304 s each on 16 vCPUs (AMD EPYC, Intel Xeon).", "r²SCAN optical spectrum in VASP, 4 runs (100 atoms): 390 to 689 s each on 16 vCPUs (AMD EPYC)."]}